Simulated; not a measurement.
{"series": "A molecule breaks one of a surface atom's bonds (the proton's relay: H₂O; the surface: Si(100)-(2×1), with one OH and one H on each dimer, and every OH on the same side of the row; the site: 1; the bond: to *SiH (a dimer bond); the atom's end groups: (OH); the atom's bonds to the solid: 3)", "what_changes": "the etchant", "about": "These values are gathered from the members' own records, and the series may have further members that aren't given here. A pair of members is compared in the methods that have both. The methods disagree on it if two put it in opposite orders, each by more than any stated margin, and it's otherwise too close to tell if one is within that margin. Signs are counted likewise. A percentage is null where the mean size is within the margin. Agreement between methods doesn't show that they're right.", "quantities": [{"quantity": "the adsorption energy, in eV", "methods_and_checks": [{"for": ["HF"], "about": "Plane-wave PAW DFT on slabs in the DFT code, with no zero-point terms. A learned potential proposed the structures, r²SCAN+rVV10 converged them, and any other method is a single point on those. Where 17 saddles from the same search were set against experiments, mostly for small molecules on silicon and metals, r²SCAN+rVV10's energy from the gas was off by 0.38 eV on average (70% of their mean size), and too low in 16. Against seven measured activation energies of eliminations from silanes, halodisilanes and germanes in the gas, r²SCAN+rVV10 with zero-point terms was off by 0.18 eV on average (8%), and missed our mark on the changes between like reactions (0.28 eV off, or about 100% of their mean size). On those molecules ωB97M-V (7%) and CCSD(T) (5%) met our marks. The highest step of one atom's removal didn't predict the measured activation energies of eight whole etches of Si and SiO₂, and missed our mark. Three of those, all by halogens or their atoms, had a stage for which no path to a stable product was found, and the other five were off by 0.8 eV on average (about 80%). RPBE has no dispersion term, so can put a state that dispersion binds, as it does a large adsorbed molecule, far too high. The methods' agreement is therefore also counted without it."}, {"for": ["H₂O"], "about": "Plane-wave PAW DFT on slabs in the DFT code, with no zero-point terms. A learned potential proposed the structures, r²SCAN+rVV10 converged them, and any other method is a single point on those. Where 17 saddles from the same search were set against experiments, mostly for small molecules on silicon and metals, r²SCAN+rVV10's energy from the gas was off by 0.38 eV on average (70% of their mean size), and too low in 16. Against seven measured activation energies of eliminations from silanes, halodisilanes and germanes in the gas, r²SCAN+rVV10 with zero-point terms was off by 0.18 eV on average (8%), and missed our mark on the changes between like reactions (0.28 eV off, or about 100% of their mean size). On those molecules ωB97M-V (7%) and CCSD(T) (5%) met our marks. The highest step of one atom's removal didn't predict the measured activation energies of eight whole etches of Si and SiO₂, and missed our mark. Three of those, all by halogens or their atoms, had a stage for which no path to a stable product was found, and the other five were off by 0.8 eV on average (about 80%). RPBE has no dispersion term, so can put a state that dispersion binds, as it does a large adsorbed molecule, far too high. The methods' agreement is therefore also counted without it. A value “on a cluster” is a hybrid's on the slab, corrected to the named method on a cluster that is cut from it, and so isn't independent of that hybrid's."}], "members": [{"member": "HF", "r²SCAN+rVV10": -1.49, "HSE06-D3(BJ)": -1.41, "rev-vdW-DF2": -1.41, "RPBE": -0.72, "ωB97M-V": -1.37}, {"member": "H₂O", "note": "Its own record lists a doubt.", "r²SCAN+rVV10": -1.39, "CCSD(T) on a cluster": -1.25, "HSE06-D3(BJ)": -1.33, "rev-vdW-DF2": -1.31, "RPBE": -0.65, "ωB97M-V": -1.25}], "agreement": {"margin": 0.03, "all methods but RPBE and CCSD(T) on a cluster": {"on_each_member's_sign": {"agree": 2, "disagree": 0}, "on_each_pair's_order": {"agree": 1, "disagree": 0}}, "all methods": {"on_each_member's_sign": {"agree": 2, "disagree": 0}, "on_each_pair's_order": {"agree": 1, "disagree": 0}}, "HSE06-D3(BJ) against r²SCAN+rVV10": {"on_each_member's_sign": {"agree": 2, "disagree": 0}, "on_each_pair's_order": {"agree": 1, "disagree": 0}, "mean_difference": 0.07, "mean_absolute_difference_as_percent_of_the_mean_size": 4.9, "mean_absolute_difference_in_changes_between_members_as_percent_of_their_mean_size": 20.0}, "rev-vdW-DF2 against r²SCAN+rVV10": {"on_each_member's_sign": {"agree": 2, "disagree": 0}, "on_each_pair's_order": {"agree": 1, "disagree": 0}, "mean_difference": 0.08, "mean_absolute_difference_as_percent_of_the_mean_size": 5.6, "mean_absolute_difference_in_changes_between_members_as_percent_of_their_mean_size": 0.0}, "ωB97M-V against r²SCAN+rVV10": {"on_each_member's_sign": {"agree": 2, "disagree": 0}, "on_each_pair's_order": {"agree": 1, "disagree": 0}, "mean_difference": 0.13, "mean_absolute_difference_as_percent_of_the_mean_size": 9.0, "mean_absolute_difference_in_changes_between_members_as_percent_of_their_mean_size": 20.0}, "RPBE against r²SCAN+rVV10": {"on_each_member's_sign": {"agree": 2, "disagree": 0}, "on_each_pair's_order": {"agree": 1, "disagree": 0}, "mean_difference": 0.755, "mean_absolute_difference_as_percent_of_the_mean_size": 52.4, "mean_absolute_difference_in_changes_between_members_as_percent_of_their_mean_size": 30.0}}}, {"quantity": "the reaction energy, in eV", "methods_and_checks": [{"for": ["HF"], "about": "Plane-wave PAW DFT on slabs in the DFT code, with no zero-point terms. A learned potential proposed the structures, r²SCAN+rVV10 converged them, and any other method is a single point on those. Where 17 saddles from the same search were set against experiments, mostly for small molecules on silicon and metals, r²SCAN+rVV10's energy from the gas was off by 0.38 eV on average (70% of their mean size), and too low in 16. Against seven measured activation energies of eliminations from silanes, halodisilanes and germanes in the gas, r²SCAN+rVV10 with zero-point terms was off by 0.18 eV on average (8%), and missed our mark on the changes between like reactions (0.28 eV off, or about 100% of their mean size). On those molecules ωB97M-V (7%) and CCSD(T) (5%) met our marks. The highest step of one atom's removal didn't predict the measured activation energies of eight whole etches of Si and SiO₂, and missed our mark. Three of those, all by halogens or their atoms, had a stage for which no path to a stable product was found, and the other five were off by 0.8 eV on average (about 80%). RPBE has no dispersion term, so can put a state that dispersion binds, as it does a large adsorbed molecule, far too high. The methods' agreement is therefore also counted without it."}, {"for": ["H₂O"], "about": "Plane-wave PAW DFT on slabs in the DFT code, with no zero-point terms. A learned potential proposed the structures, r²SCAN+rVV10 converged them, and any other method is a single point on those. Where 17 saddles from the same search were set against experiments, mostly for small molecules on silicon and metals, r²SCAN+rVV10's energy from the gas was off by 0.38 eV on average (70% of their mean size), and too low in 16. Against seven measured activation energies of eliminations from silanes, halodisilanes and germanes in the gas, r²SCAN+rVV10 with zero-point terms was off by 0.18 eV on average (8%), and missed our mark on the changes between like reactions (0.28 eV off, or about 100% of their mean size). On those molecules ωB97M-V (7%) and CCSD(T) (5%) met our marks. The highest step of one atom's removal didn't predict the measured activation energies of eight whole etches of Si and SiO₂, and missed our mark. Three of those, all by halogens or their atoms, had a stage for which no path to a stable product was found, and the other five were off by 0.8 eV on average (about 80%). RPBE has no dispersion term, so can put a state that dispersion binds, as it does a large adsorbed molecule, far too high. The methods' agreement is therefore also counted without it. A value “on a cluster” is a hybrid's on the slab, corrected to the named method on a cluster that is cut from it, and so isn't independent of that hybrid's."}], "members": [{"member": "HF", "r²SCAN+rVV10": -1.52, "HSE06-D3(BJ)": -1.31, "rev-vdW-DF2": -1.35, "RPBE": -0.83, "ωB97M-V": -1.58}, {"member": "H₂O", "note": "Its own record lists a doubt.", "r²SCAN+rVV10": -1.06, "CCSD(T) on a cluster": -1.08, "HSE06-D3(BJ)": -0.9, "rev-vdW-DF2": -0.91, "RPBE": -0.29, "ωB97M-V": -1.16}], "agreement": {"margin": 0.03, "all methods but RPBE and CCSD(T) on a cluster": {"on_each_member's_sign": {"agree": 2, "disagree": 0}, "on_each_pair's_order": {"agree": 1, "disagree": 0}}, "all methods": {"on_each_member's_sign": {"agree": 2, "disagree": 0}, "on_each_pair's_order": {"agree": 1, "disagree": 0}}, "HSE06-D3(BJ) against r²SCAN+rVV10": {"on_each_member's_sign": {"agree": 2, "disagree": 0}, "on_each_pair's_order": {"agree": 1, "disagree": 0}, "mean_difference": 0.185, "mean_absolute_difference_as_percent_of_the_mean_size": 14.3, "mean_absolute_difference_in_changes_between_members_as_percent_of_their_mean_size": 10.9}, "rev-vdW-DF2 against r²SCAN+rVV10": {"on_each_member's_sign": {"agree": 2, "disagree": 0}, "on_each_pair's_order": {"agree": 1, "disagree": 0}, "mean_difference": 0.16, "mean_absolute_difference_as_percent_of_the_mean_size": 12.4, "mean_absolute_difference_in_changes_between_members_as_percent_of_their_mean_size": 4.3}, "ωB97M-V against r²SCAN+rVV10": {"on_each_member's_sign": {"agree": 2, "disagree": 0}, "on_each_pair's_order": {"agree": 1, "disagree": 0}, "mean_difference": -0.08, "mean_absolute_difference_as_percent_of_the_mean_size": 6.2, "mean_absolute_difference_in_changes_between_members_as_percent_of_their_mean_size": 8.7}, "RPBE against r²SCAN+rVV10": {"on_each_member's_sign": {"agree": 2, "disagree": 0}, "on_each_pair's_order": {"agree": 1, "disagree": 0}, "mean_difference": 0.73, "mean_absolute_difference_as_percent_of_the_mean_size": 56.6, "mean_absolute_difference_in_changes_between_members_as_percent_of_their_mean_size": 17.4}}}]}